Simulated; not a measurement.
{"formula": "Cs4SnS4", "space_group": "P4_2/nmc", "property": "effective masses", "method": {"name": "r²SCAN+rVV10 without spin–orbit coupling or phonons, as the bare bands' conductivity masses, averaged over each edge's carriers at 300 K", "program": "The DFT code and BoltzTraP2 26.3.1", "known_error": "In our tests against HSE06 with spin–orbit coupling, r²SCAN's mean masses were 8% off for the electrons of 12 semiconductors and 13% off for the holes of nine, which were mostly too light."}, "notes": ["A carrier's mass is the harmonic mean over directions.", "The distance to the next band is the least at one k-point, among the states within 0.1 eV of the edge.", "Spin–orbit coupling on its heavy atoms can change the masses markedly.", "Spin–orbit coupling splits a degenerate valence top, and can make the holes' density-of-states mass lighter.", "The remaining notes are on the crystal's structure and ground state.", "The gap in r²SCAN+rVV10 is typically 20 to 30% too narrow, by our tests."], "caution": "The crystal's structure or ground state is in some doubt; see the notes after the results.", "values": {"electron_mass_mₑ": 0.55, "electron_masses_by_direction_mₑ": {"in the ab plane": 0.56, "along c": 0.53}, "electron_density_of_states_mass_mₑ": 0.53, "effective_density_of_conduction_states_at_300_K_per_cm3": 9.6e+18, "conduction_bottom_at": "Γ", "distance_to_the_next_conduction_band_eV": 0.02, "hole_mass_mₑ": 2.8, "hole_masses_by_direction_mₑ": {"in the ab plane": 3.0, "along c": 2.5}, "hole_density_of_states_mass_mₑ": 7.0, "effective_density_of_valence_states_at_300_K_per_cm3": 4.6e+20, "valence_top_at": "Γ", "distance_to_the_next_valence_band_eV": 0.0}, "structure": {"origin_choice": 2, "cell": {"a": 9.628, "c": 7.36}, "sites": [["Cs", "8g", 0.25, 0.0299, 0.6022], ["Sn", "2a", 0.75, 0.25, 0.75], ["S", "8g", 0.25, 0.5434, 0.0671]], "relaxed_in": "r²SCAN+rVV10", "starting_structure": "a calculated one from the Alexandria database"}, "ground_state": {"method": "r²SCAN+rVV10", "program": "dft", "energy_above_hull_meV_per_atom": 14, "magnetic_order": "none"}, "notes_on_the_results": {"notes": ["Two bands meet at the valence top, to within 5 meV.", "The remaining notes are on the crystal's structure and ground state.", "The crystal lies 14 meV per atom above another structure of this formula, one built by analogy with a form of Rb₄SnS₄, in space group P-43n."]}, "run_times": {"this_property": ["r²SCAN+rVV10 single point with band energies, 6 runs (18 atoms, 3×3×3 k-mesh): from 8 s (bands at 15 k-points) to 83 s (bands at 320 k-points) on 16 vCPUs, summing to 3.6 min.", "BoltzTraP2, band interpolation and Boltzmann transport (18 atoms, 12 bands, 349 irreducible k-points): 6 s on 4 vCPUs (AMD EPYC).", "Together these used 58 vCPU-minutes."]}}